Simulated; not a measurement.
{"material": "amorphous SiO₂/largely crystalline HfO₂ with an oxide layer of Ge, at 3.6×10¹⁴ cations/cm²", "family": "thinner and thicker dipole layers between amorphous silica and largely crystalline hafnia", "design": {"dopant": "Ge", "codopant": null, "share": 50, "cations": 4}, "added_cations_1e14_per_cm2": {"Ge": 3.63}, "method": "Learned potentials made this structure. NEP89 quenched the two films, and PET-MAD relaxed them, and then, with every mass set to 25 u, melted the middle of the stack at 5000 K, held it at 3200 K for 4.5 ps, cooled it to 1400 K in 9 ps and then to 100 K, and relaxed it. r²SCAN at 500 eV (PAW, Γ point, dipole correction) then relaxed it for up to 12 steps, towards 0.12 eV/Å. Atoms tagged 0 stayed where the potentials put them, and those tagged 2 moved as one body. The undoped stacks' and crystalline oxides' values were calculated beforehand in the DFT code, with the same PAW files. A threshold shift is the vacuum step of a blank, which is the same stack with a layer of HfO₂, less this stack's. The blank's layer has as many cations as this one. What HSE06 adds to the blank is taken from a blank with eight. No cell was tested for whether bonds still join the silica to the hafnia.", "check_against_measurements": "At this dose the method failed its check. With La, Al and Y, mean shifts from the blank were 0.165 V off, where predicting no shift gives 0.166, though the three came out in the measured order. From the stack with no layer, which wasn't the check's zero, they were 0.05 V off. The measured values were interpolated or scaled from other doses, and the other elements and quantities are unchecked at this one. No measured shift was compared for Ge.", "limits": "There is no silicon channel, gate metal or fixed charge, and the layer was put at the interface by hand. The potentials have no explicit long-range electrostatics. PET-MAD's energies favour large dipoles more than r²SCAN's do, so it probably exaggerates differences between layers. The slab's free faces can set its gap. The melt's height is fixed by an assumed volume for each oxide, which the added thickness mostly repeats.", "note": "This is one small glass. Its step scatters from glass to glass by 0.6 to 1.2 V, depending on the layer, so only the mean of many is a prediction. A state's shares are as the DFT code divides it among the atoms, and another division would give other shares.", "zero_of_the_shifts": "The blank only adds HfO₂ to HfO₂, which should shift nothing, yet its vacuum step lies 0.21 ± 0.05 V from that of the stack with no layer, for an unknown cause. So the zero of these shifts is unsure by about that much, and those from the blank were mostly more negative than the measured ones.", "threshold_shift_of_all_cells_V": {"mean": 0.013, "standard_error": 0.075, "cells": 125, "mean_from_the_stack_with_no_layer": 0.232}, "r2SCAN": {"vacuum_step_hafnia_less_silica_eV": -1.716, "slab_gap_eV": 3.785, "highest_filled_state_shares": {"O": 0.95, "Si": 0.0, "Hf": 0.05, "Ge": 0.0}, "lowest_empty_state_shares": {"O": 0.39, "Si": 0.0, "Hf": 0.61, "Ge": 0.0}, "threshold_shift_V": 0.543, "largest_force_left_eV_per_angstrom": 0.093, "dopants": {"Ge": {"effective_coordination_number": 3.94, "oxygen_bond_angstrom": 1.749, "share_of_its_oxygens_on_Si": 0.14, "share_of_its_oxygens_on_Hf": 0.79}}, "Si_O_Si_bridges": 45, "oxygens_on_one_Si": 6, "O_O_bonds": 0}, "structure_from_the_learned_potentials": {"cell_angstrom": [10.5, 10.5, 28.0], "elements": "O Si O Si O O O Si O O Si Si O O Si Si O Si O Si O O O O O O Si O O Si Si O Si O O O O O O O O O Si O Si Si Si Si O O O O O O O O Si Si O O O O Si Si O O Si O O O O Si O O Hf O Hf O O O O O O O Hf Hf O Hf O O O O O O O O O O O Hf O Hf O O O Hf Hf O Hf O Hf O O O O Hf O O O O O Hf Hf Hf O Hf O Hf O O O O O Hf Hf O Hf Hf Hf O Hf O Hf O Ge O O O O O Ge Ge O O Ge O", "tags": "100110101110011100010110001110011100100000011001011110001000101100111110121121111111111222122111222222212111222122212121222111112221211222211122111111111111", "positions_angstrom": [[5.31, 0.976, 11.956], [8.084, 5.656, 6.621], [2.458, 1.23, 7.817], [1.301, 2.257, 11.01], [4.076, 6.114, 9.952], [4.621, 7.228, 5.526], [2.179, 3.111, 9.911], [8.967, 0.831, 7.205], [4.122, 7.266, 12.27], [5.821, 8.195, 10.503], [3.326, 3.664, 12.562], [7.81, 8.662, 6.822], [7.625, 8.585, 8.455], [8.435, 7.094, 10.502], [3.164, 6.4, 11.272], [6.634, 9.225, 9.571], [8.011, 5.58, 8.249], [2.859, 3.557, 5.788], [8.404, 7.239, 6.294], [8.322, 7.156, 12.121], [5.014, 1.647, 7.263], [9.525, 6.298, 12.751], [10.238, 2.624, 11.211], [6.356, 9.006, 6.19], [0.539, 3.223, 7.985], [4.599, 8.04, 7.989], [5.804, 2.365, 11.253], [8.899, 4.622, 10.588], [6.782, 6.717, 12.487], [5.016, 5.669, 5.94], [3.93, 6.607, 8.415], [7.478, 10.181, 10.566], [1.238, 7.391, 9.244], [2.717, 5.073, 12.063], [9.648, 1.973, 6.256], [4.716, 5.544, 7.518], [1.347, 0.794, 10.329], [10.43, 6.488, 8.973], [6.643, 5.344, 5.856], [5.637, 10.237, 8.779], [2.336, 6.854, 8.173], [2.965, 3.714, 7.399], [6.07, 1.26, 8.41], [7.307, 2.834, 11.715], [5.638, 7.806, 12.07], [10.417, 3.417, 6.466], [4.815, 8.59, 6.46], [8.625, 10.006, 11.706], [9.85, 0.458, 8.499], [9.974, 9.738, 10.907], [6.657, 9.929, 17.102], [2.188, 2.51, 12.351], [1.828, 7.15, 10.749], [3.967, 4.629, 5.193], [7.546, 1.38, 7.763], [0.984, 8.976, 9.065], [5.04, 0.026, 13.261], [3.644, 0.997, 6.675], [3.87, 9.921, 6.245], [9.304, 4.615, 6.236], [4.707, 3.445, 11.735], [1.226, 3.705, 5.484], [8.978, 5.904, 9.542], [8.893, 3.417, 11.707], [8.76, 9.914, 6.417], [3.258, 1.998, 5.428], [0.276, 10.284, 9.645], [5.803, 9.122, 12.987], [5.85, 2.248, 9.657], [9.006, 3.432, 13.361], [8.664, 0.809, 12.596], [2.073, 2.758, 8.351], [3.451, 4.725, 16.805], [3.243, 9.176, 20.985], [6.581, 3.726, 17.991], [10.03, 1.441, 18.023], [1.491, 8.062, 21.271], [1.419, 8.596, 19.227], [0.079, 4.039, 17.182], [1.937, 3.158, 19.036], [5.808, 0.875, 14.458], [1.62, 7.701, 13.648], [3.244, 1.908, 16.416], [4.969, 3.719, 19.13], [3.014, 8.482, 14.847], [3.134, 4.949, 19.028], [3.888, 9.601, 16.425], [10.241, 0.149, 22.374], [8.49, 4.247, 22.8], [4.989, 4.246, 22.807], [9.948, 9.535, 17.195], [8.493, 1.441, 22.749], [1.493, 9.501, 22.798], [3.723, 6.845, 18.103], [8.322, 4.046, 18.98], [1.386, 5.644, 19.174], [10.24, 9.177, 20.984], [8.49, 9.499, 22.8], [4.99, 6.69, 22.75], [3.242, 5.396, 22.376], [10.238, 1.4, 20.789], [3.243, 0.146, 22.376], [1.488, 6.691, 22.743], [8.446, 10.043, 19.168], [1.487, 1.442, 22.746], [0.048, 10.186, 19.04], [10.047, 5.164, 18.718], [6.857, 1.656, 17.971], [6.741, 0.147, 22.376], [3.243, 3.927, 20.985], [8.489, 2.811, 21.274], [4.542, 0.466, 18.503], [6.737, 3.928, 20.986], [3.243, 1.4, 20.794], [4.991, 9.498, 22.803], [10.113, 3.645, 15.234], [6.736, 6.65, 20.794], [0.683, 5.172, 14.579], [6.738, 9.178, 20.984], [1.849, 0.332, 18.242], [10.24, 6.649, 20.79], [8.49, 8.062, 21.274], [6.739, 5.396, 22.378], [1.344, 2.13, 17.42], [5.072, 8.681, 19.251], [7.768, 1.646, 14.122], [4.322, 7.03, 15.222], [5.119, 0.775, 16.631], [1.494, 4.249, 22.8], [3.242, 6.65, 20.792], [4.994, 1.441, 22.752], [0.816, 2.215, 15.44], [8.492, 6.688, 22.744], [3.239, 9.185, 18.329], [6.403, 10.251, 19.11], [10.242, 3.925, 20.985], [4.991, 8.06, 21.275], [1.492, 2.811, 21.272], [10.242, 5.397, 22.373], [9.718, 6.826, 17.766], [8.452, 0.605, 16.992], [3.569, 10.1, 13.733], [4.99, 2.81, 21.276], [6.739, 1.402, 20.792], [0.231, 6.718, 13.967], [8.384, 2.586, 15.852], [8.419, 0.155, 15.109], [1.74, 8.196, 16.474], [9.763, 7.596, 15.139], [3.715, 3.757, 14.123], [4.599, 6.234, 16.72], [10.491, 7.959, 16.672], [6.125, 5.493, 17.058], [8.435, 8.684, 12.604], [3.939, 3.371, 15.774], [5.578, 2.912, 16.199]]}, "structure_after_r2SCAN": {"cell_angstrom": [10.5, 10.5, 28.0], "elements": "O Si O Si O O O Si O O Si Si O O Si Si O Si O Si O O O O O O Si O O Si Si O Si O O O O O O O O O Si O Si Si Si Si O O O O O O O O Si Si O O O O Si Si O O Si O O O O Si O O Hf O Hf O O O O O O O Hf Hf O Hf O O O O O O O O O O O Hf O Hf O O O Hf Hf O Hf O Hf O O O O Hf O O O O O Hf Hf Hf O Hf O Hf O O O O O Hf Hf O Hf Hf Hf O Hf O Hf O Ge O O O O O Ge Ge O O Ge O", "tags": "100110101110011100010110001110011100100000011001011110001000101100111110121121111111111222122111222222212111222122212121222111112221211222211122111111111111", "positions_angstrom": [[5.368, 1.064, 11.968], [8.084, 5.656, 6.621], [2.458, 1.23, 7.817], [1.372, 2.271, 11.018], [4.097, 6.146, 9.954], [4.621, 7.228, 5.526], [2.21, 3.132, 9.902], [8.967, 0.831, 7.205], [4.126, 7.328, 12.268], [5.852, 8.242, 10.535], [3.389, 3.732, 12.548], [7.81, 8.662, 6.822], [7.625, 8.585, 8.455], [8.418, 7.09, 10.512], [3.186, 6.449, 11.267], [6.652, 9.247, 9.572], [8.011, 5.58, 8.249], [2.859, 3.557, 5.788], [8.404, 7.239, 6.294], [8.321, 7.222, 12.129], [5.014, 1.647, 7.263], [9.556, 6.421, 12.771], [10.317, 2.65, 11.243], [6.356, 9.006, 6.19], [0.539, 3.223, 7.985], [4.599, 8.04, 7.989], [5.855, 2.437, 11.236], [8.982, 4.636, 10.566], [6.788, 6.794, 12.534], [5.016, 5.669, 5.94], [3.93, 6.607, 8.415], [7.51, 10.232, 10.526], [1.24, 7.394, 9.243], [2.74, 5.117, 12.046], [9.648, 1.973, 6.256], [4.716, 5.544, 7.518], [1.386, 0.815, 10.31], [10.43, 6.488, 8.973], [6.643, 5.344, 5.856], [5.637, 10.237, 8.779], [2.336, 6.854, 8.173], [2.965, 3.714, 7.399], [6.07, 1.26, 8.41], [7.36, 2.912, 11.682], [5.642, 7.878, 12.102], [10.417, 3.417, 6.466], [4.815, 8.59, 6.46], [8.637, 10.075, 11.684], [9.85, 0.458, 8.499], [10.006, 9.798, 10.924], [6.715, 10.211, 17.126], [2.29, 2.537, 12.339], [1.835, 7.174, 10.747], [3.967, 4.629, 5.193], [7.546, 1.38, 7.763], [0.984, 8.976, 9.065], [5.084, 0.138, 13.28], [3.644, 0.997, 6.675], [3.87, 9.921, 6.245], [9.304, 4.615, 6.236], [4.773, 3.532, 11.72], [1.226, 3.705, 5.484], [8.982, 5.921, 9.538], [8.959, 3.449, 11.689], [8.76, 9.914, 6.417], [3.258, 1.998, 5.428], [0.301, 10.304, 9.638], [5.789, 9.203, 13.014], [5.864, 2.267, 9.647], [9.064, 3.508, 13.341], [8.642, 0.886, 12.563], [2.073, 2.758, 8.351], [3.528, 4.98, 16.788], [3.31, 9.546, 21.018], [6.66, 3.964, 18.018], [10.104, 1.676, 18.021], [1.558, 8.432, 21.304], [1.498, 8.884, 19.259], [0.14, 4.285, 17.164], [1.96, 3.464, 19.064], [5.872, 0.996, 14.466], [1.64, 7.879, 13.68], [3.285, 2.164, 16.433], [5.042, 3.993, 19.146], [3.015, 8.692, 14.879], [3.209, 5.253, 19.05], [3.922, 9.839, 16.456], [10.308, 0.519, 22.407], [8.557, 4.616, 22.833], [5.056, 4.616, 22.84], [9.987, 9.732, 17.221], [8.56, 1.81, 22.782], [1.56, 9.87, 22.831], [3.852, 7.092, 18.123], [8.41, 4.26, 19.022], [1.468, 5.943, 19.228], [10.307, 9.546, 21.018], [8.556, 9.868, 22.833], [5.057, 7.059, 22.783], [3.309, 5.766, 22.409], [10.305, 1.769, 20.822], [3.31, 0.515, 22.41], [1.555, 7.06, 22.776], [8.511, 10.332, 19.193], [1.554, 1.812, 22.779], [0.109, 10.44, 19.039], [10.16, 5.367, 18.75], [6.944, 1.923, 18.008], [6.808, 0.517, 22.409], [3.31, 4.296, 21.018], [8.556, 3.181, 21.307], [4.606, 0.766, 18.501], [6.804, 4.297, 21.019], [3.31, 1.769, 20.827], [5.058, 9.867, 22.836], [10.145, 3.819, 15.236], [6.802, 7.02, 20.827], [0.742, 5.307, 14.527], [6.805, 9.548, 21.017], [1.914, 0.609, 18.267], [10.307, 7.018, 20.823], [8.556, 8.432, 21.307], [6.806, 5.765, 22.411], [1.414, 2.394, 17.442], [5.138, 9.002, 19.286], [7.827, 1.778, 14.105], [4.374, 7.287, 15.242], [5.159, 0.993, 16.616], [1.56, 4.618, 22.833], [3.309, 7.02, 20.825], [5.061, 1.81, 22.785], [0.837, 2.398, 15.464], [8.559, 7.057, 22.777], [3.314, 9.489, 18.373], [6.475, 10.579, 19.134], [10.309, 4.294, 21.018], [5.058, 8.429, 21.308], [1.559, 3.18, 21.305], [10.309, 5.766, 22.406], [9.794, 7.039, 17.834], [8.522, 0.858, 16.994], [3.594, 10.292, 13.752], [5.057, 3.179, 21.31], [6.806, 1.771, 20.825], [0.266, 6.869, 13.975], [8.409, 2.772, 15.845], [8.51, 0.338, 15.119], [1.759, 8.403, 16.486], [9.781, 7.683, 15.186], [3.794, 3.879, 14.104], [4.696, 6.471, 16.721], [10.516, 8.15, 16.69], [6.217, 5.715, 17.048], [8.423, 8.76, 12.579], [4.006, 3.608, 15.776], [5.635, 3.126, 16.211]]}, "run_times": ["melt and quench of 2 cells with the learned potential PET-MAD, 64 runs (156 atoms): 2,518 to 5,607 s each on 4 vCPUs (AMD EPYC, Intel Xeon).", "r²SCAN relaxation, 128 runs (156 atoms): 89 to 1,239 s each on 16 vCPUs (AMD EPYC, Intel Xeon).", "HSE06 single point, 3 runs (156 atoms): 444 to 1,556 s each on 16 vCPUs (AMD EPYC, Intel Xeon)."]}